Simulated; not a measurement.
{"material": "amorphous Ga₁₃Se₅₅Te₃₂", "nominal_atomic_percent": {"Ga": 13.0, "Se": 55.0, "Te": 32.0}, "how_its_cells_were_made": "A learned potential (a NEP) cooled 6 melts of about 100 atoms (starting temperature 1200 K) at 0.7 K/ps, under 0.3 GPa, and another, PET-MAD, annealed them. VASP, in r²SCAN+rVV10 without spin, then relaxed each glass's atoms and volume at 0 K. The melts were cooled under a load, which was chosen to bring six trial glasses near their measured densities. So fast a quench leaves more disorder than a real glass has, and the composition may really crystallise or unmix.", "cell": "Number 3 of 6. One cell's values scatter about the glass's.", "atoms_in_the_cell": {"Ga": 12, "Se": 54, "Te": 32}, "structure": {"method": "A learned potential's quench, last relaxed in r²SCAN+rVV10 by our DFT code.", "cubic_cell_side_angstrom": 14.531, "positions_angstrom": {"Ga": [[2.23, 4.2, 13.75], [13.79, 11.99, 0.54], [7.41, 7.19, 14.23], [4.44, 2.05, 1.86], [0.46, 0.92, 0.37], [7.54, 5.41, 10.66], [14.36, 13.88, 3.57], [6.96, 3.54, 0.83], [10.26, 4.8, 13.37], [9.92, 5.83, 2.12], [9.54, 3.12, 10.05], [2.79, 13.28, 1.43]], "Se": [[14.11, 9.7, 14.44], [5.15, 13.77, 4.47], [8.85, 6.49, 12.4], [8.57, 14.16, 11.62], [6.06, 3.35, 3.23], [9.37, 3.74, 0.88], [3.29, 6.04, 5.03], [2.74, 3.89, 1.67], [3.94, 3.25, 12.38], [12.97, 9.35, 2.0], [3.33, 0.36, 3.29], [5.07, 12.7, 11.73], [6.93, 8.89, 11.02], [5.86, 1.58, 0.03], [0.28, 7.59, 3.38], [8.8, 7.88, 1.51], [4.5, 11.76, 0.69], [5.82, 5.44, 14.46], [0.1, 13.28, 5.87], [13.21, 14.06, 14.09], [11.1, 8.55, 4.54], [0.9, 12.05, 2.36], [7.11, 0.06, 8.85], [6.28, 9.15, 13.27], [9.65, 13.97, 13.71], [9.0, 5.36, 4.35], [0.37, 6.05, 8.88], [11.12, 3.12, 11.92], [11.97, 6.39, 13.98], [11.57, 11.17, 12.36], [10.43, 1.24, 8.84], [3.2, 8.21, 7.79], [3.5, 2.65, 6.71], [13.24, 8.79, 11.29], [2.18, 11.97, 5.91], [0.04, 3.05, 13.76], [2.56, 0.16, 14.1], [5.68, 6.9, 10.31], [8.33, 8.35, 7.3], [1.29, 6.36, 13.35], [14.36, 1.67, 8.3], [13.62, 11.52, 8.84], [7.98, 12.88, 2.64], [7.31, 3.07, 11.03], [11.98, 8.53, 8.04], [7.12, 6.86, 4.26], [12.28, 5.7, 1.7], [9.34, 5.27, 8.97], [0.31, 1.49, 2.7], [3.9, 13.56, 6.46], [8.13, 11.89, 11.02], [1.76, 1.01, 7.03], [0.95, 10.14, 8.36], [11.96, 13.32, 3.55]], "Te": [[3.45, 7.79, 13.09], [0.28, 2.36, 11.19], [6.25, 10.63, 8.05], [9.44, 1.32, 6.51], [10.38, 11.22, 10.1], [0.58, 8.89, 5.62], [3.67, 10.95, 10.55], [0.94, 8.11, 10.19], [4.86, 0.08, 10.02], [5.16, 3.09, 8.65], [13.24, 4.62, 10.6], [7.62, 12.78, 7.0], [11.08, 0.53, 1.89], [4.57, 5.61, 2.67], [12.85, 3.55, 7.2], [11.4, 7.26, 10.24], [7.56, 12.77, 0.13], [2.96, 8.08, 1.28], [12.68, 10.31, 5.46], [11.72, 2.35, 5.06], [13.56, 5.66, 4.56], [4.88, 9.83, 2.29], [1.41, 4.45, 5.56], [4.3, 9.78, 6.18], [11.18, 11.25, 1.5], [6.53, 6.69, 6.76], [1.4, 11.21, 12.1], [0.04, 13.1, 10.65], [10.16, 9.66, 13.87], [8.56, 0.79, 3.1], [10.59, 6.95, 6.56], [3.44, 4.58, 10.22]]}}, "density": {"method": "The volume that VASP's r²SCAN+rVV10 gave after the learned potential's quench.", "known_error": "It was about 4% under the measured density in 32 chalcogenide glasses and films.", "g_per_cm3": 4.97}, "thermal_conductivity": {"method": "Calculated by the harmonic theory of Allen and Feldman, in r²SCAN+rVV10 without spin, by our plane-wave PAW DFT code. That relaxed the cell's atoms again at its volume, to 0.003 eV/Å, and found its force constants by perturbation theory, at 420 eV and Γ. They were interpolated to 4×4×4 wavevectors. The long-ranged forces of the Born charges are left out in this cell, where the filled and empty levels at that k-point, which may be a defect's, lie within 0.5 eV, and the levels there are smeared by 0.05 eV. A mode's diffusivity sums its couplings to the others by the heat flux, and we gave that sum's delta function a Gaussian's standard deviation of 0.34 meV, which is four spacings of the lower half of the modes. The modes have Bose–Einstein statistics, and the structure is frozen at every temperature. Anharmonicity, the long free paths of sound waves, any electrons' heat and a film's interfaces are left out.", "known_error": "It usually reads low, and it failed its check on changes. For about 35 chalcogenide glasses and films at room temperature, it gave a median of about 0.75 of the measured value, and 0.6 to 1.15 for eight in ten. Most bulk selenides read about 0.7, as did Ge₂Sb₂Te₅, the best-measured film, while one laboratory's films and two Te-rich glasses mostly read high. It followed the changes among bulk Ge–Ga–Se glasses, but among like tellurides it did worse than assuming none. Other temperatures are unchecked, and many such glasses soften or crystallise below 600 K.", "at_300_k_w_per_m_k": 0.142, "along_x_y_and_z_at_300_k_w_per_m_k": [0.145, 0.138, 0.143], "by_temperature_w_per_m_k": {"100 K": 0.132, "150 K": 0.138, "200 K": 0.14, "250 K": 0.141, "300 K": 0.142, "400 K": 0.143, "500 K": 0.143, "600 K": 0.143}}, "run_times": ["r²SCAN+rVV10 relaxation, perturbation theory and Allen–Feldman sums in our DFT code (98 atoms): 3,855 s on 16 vCPUs (AMD EPYC)."]}